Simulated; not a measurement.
{"formula": "TaSe2", "space_group": "Pm", "property": "effective masses", "method": {"name": "r²SCAN+rVV10 without spin–orbit coupling or phonons, as the bare bands' conductivity masses, averaged over each edge's carriers at 300 K", "program": "The DFT code and BoltzTraP2 26.3.1", "known_error": "We have no test on magnets, whose masses depend strongly on the functional."}, "notes": ["The layers lie in the ab plane.", "A carrier's mass is the harmonic mean over directions.", "The distance to the next band is the least at one k-point, among the states within 0.1 eV of the edge.", "The moments are held in their order, which a real crystal may have lost at 300 K. Another order, even of nearly the same energy, can halve or double a heavy mass.", "The remaining notes are on the crystal's structure and ground state.", "The ground state's two gaps alone don't show whether spin–orbit coupling has inverted the bands.", "The magnetic orders were compared without spin–orbit coupling, which is strong on Ta, and can change which is lowest.", "r²SCAN+rVV10 can choose the wrong magnetic order, or give one to a crystal that really has none."], "caution": "Some of these results are doubtful; see the notes after them.", "values": {"electron_mass_mₑ": 1.6, "electron_masses_by_direction_mₑ": {"at 6° from a": 0.97, "along b": 1.3, "at 6° from the normal to the ab plane": 17}, "electron_mass_within_layers_mₑ": 1.1, "electron_density_of_states_mass_mₑ": 3.4, "effective_density_of_conduction_states_at_300_K_per_cm3": 1.6e+20, "distance_to_the_next_conduction_band_of_its_spin_eV": 0.13, "hole_mass_mₑ": 1.3, "hole_masses_by_direction_mₑ": {"along b": 0.6, "along a": 2.3, "normal to the ab plane": 7.1}, "hole_mass_within_layers_mₑ": 0.96, "hole_density_of_states_mass_mₑ": 4.8, "effective_density_of_valence_states_at_300_K_per_cm3": 2.6e+20, "distance_to_the_next_valence_band_of_its_spin_eV": 0.11}, "structure": {"cell": {"a": 5.969, "b": 3.456, "c": 6.794, "beta": 107.12}, "sites": [["Ta", "1a", 0, 0, 0], ["Ta", "1b", 0.4974, 0.5, 0.9999], ["Se", "1a", 0.245, 0, 0.7424], ["Se", "1a", 0.4179, 0, 0.258], ["Se", "1b", 0.7457, 0.5, 0.7447], ["Se", "1b", 0.9169, 0.5, 0.2558]], "relaxed_in": "r²SCAN+rVV10", "starting_structure": "a calculated one from the Alexandria database"}, "ground_state": {"method": "r²SCAN+rVV10", "program": "dft", "energy_above_hull_meV_per_atom": 0, "magnetic_order": "antiferromagnetic"}, "notes_on_the_results": {"notes": ["Spin–orbit coupling, which is left out, takes much of r²SCAN+rVV10's gap, so the real masses may be far from these, and even several times lighter.", "The gap of these bands, 0.19 eV, is well under HSE06's, 0.49, but HSE06 can overstate the gaps of such compounds, so either may be the nearer.", "The real crystal may be a metal, without these band edges.", "The magnetic cell is twice as large as the crystal's primitive cell. That folds the bands, so the next band can be the same one, brought from another wavevector.", "The remaining notes are on the crystal's structure and ground state.", "The crystal's structure is within 0.1 Å of space group R3m.", "The crystal's relaxation began in space group Fmm2 with 3 atoms in the primitive cell, and didn't keep that symmetry.", "Calculated moments can open a gap as narrow as this crystal's in one that is really a metal, as r²SCAN's do in TaSe₂, though a real gap may also be wider."]}, "run_times": {"this_property": ["r²SCAN+rVV10 single point with band energies, 7 runs (12 atoms, 960 k-points, spin-polarised): from 64 s (bands at 1 k-point) to 2.9 min (bands at 320 k-points) on 16 vCPUs (AMD EPYC), summing to 11 min.", "BoltzTraP2, band interpolation and Boltzmann transport (12 atoms, 10 bands, 644 irreducible k-points): 38 s on 4 vCPUs (AMD EPYC).", "Together these used 3.1 vCPU-hours."]}}